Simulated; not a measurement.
{"material": "amorphous SiO₂/largely crystalline HfO₂ with an oxide layer of 50% La and 50% Pa", "family": "dipole layers between amorphous silica and largely crystalline hafnia", "design": {"dopant": "La", "codopant": "Pa", "share": 50}, "added_cations_1e14_per_cm2": {"La": 3.63, "Pa": 3.63}, "method": "Learned potentials made this structure. NEP89 quenched the two films, and PET-MAD relaxed them, and then, with every mass set to 25 u, melted the middle of the stack at 5000 K, held it at 3200 K for 4.5 ps, cooled it to 1400 K in 9 ps and then to 100 K, and relaxed it. r²SCAN at 500 eV (PAW, Γ point, dipole correction) then relaxed it for up to 12 steps, towards 0.12 eV/Å. Atoms tagged 0 stayed where the potentials put them, and those tagged 2 moved as one body. The undoped stacks' and crystalline oxides' values were calculated beforehand in the DFT code, with the same PAW files. A threshold shift is the vacuum step of a blank, which is the same stack with a layer of HfO₂, less this stack's.", "check_against_measurements": "This method missed its check: for six elements, differences between mean shifts were 0.32 V off, where 0.25 was allowed and predicting no change gives 0.44. That supports a large change's direction, and not its size. The other quantities are unchecked. No measured shift was compared for Pa.", "limits": "There is no silicon channel, gate metal or fixed charge, and the layer was put at the interface by hand. The potentials have no explicit long-range electrostatics. PET-MAD's energies favour large dipoles more than r²SCAN's do, so it probably exaggerates differences between layers. The slab's free faces can set its gap. The melt's height is fixed by an assumed volume for each oxide, which the added thickness mostly repeats.", "note": "This is one small glass. Its step scatters from glass to glass by 0.6 to 1.2 V, depending on the layer, so only the mean of many is a prediction. A state's shares are as the DFT code divides it among the atoms, and another division would give other shares.", "zero_of_the_shifts": "The blank only adds HfO₂ to HfO₂, which should shift nothing, yet its vacuum step lies 0.26 ± 0.05 V from that of the stack with no layer, for an unknown cause. So the zero of these shifts is unsure by about that much, and those from the blank were mostly more negative than the measured ones.", "threshold_shift_of_all_cells_V": {"mean": -0.387, "standard_error": 0.07, "cells": 128, "mean_from_the_stack_with_no_layer": -0.122}, "r2SCAN": {"vacuum_step_hafnia_less_silica_eV": -0.659, "slab_gap_eV": 3.17, "highest_filled_state_shares": {"O": 0.95, "Si": 0.01, "Hf": 0.03, "Pa": 0.0, "La": 0.0}, "lowest_empty_state_shares": {"O": 0.12, "Si": 0.0, "Hf": 0.01, "Pa": 0.85, "La": 0.02}, "threshold_shift_V": -0.724, "largest_force_left_eV_per_angstrom": 0.617, "dopants": {"La": {"effective_coordination_number": 5.42, "oxygen_bond_angstrom": 2.414, "share_of_its_oxygens_on_Si": 0.29, "share_of_its_oxygens_on_Hf": 0.54}, "Pa": {"effective_coordination_number": 4.6, "oxygen_bond_angstrom": 2.148, "share_of_its_oxygens_on_Si": 0.47, "share_of_its_oxygens_on_Hf": 0.26}}, "Si_O_Si_bridges": 39, "oxygens_on_one_Si": 18, "O_O_bonds": 0}, "structure_from_the_learned_potentials": {"cell_angstrom": [10.5, 10.5, 30.0], "elements": "O O O O O O O O Si O Si O O O Si O Si O O Si O Si O O Si Si Si O O O Si O O O Si O Si O O O Si O O O O O O O O Si Si Si Si O Si O O O O Si O O Si O Si O Si O O O Si Si Hf O O Hf Hf O O O O Hf O O O O O Hf O Hf O O O O Hf O O Hf O Hf O Hf O O O O O O Hf O O O O Hf Hf Hf O Hf O O Hf O O O Hf O Hf O O O Hf Hf O O Hf O Hf O O O Hf O Hf O O Pa Pa Pa O O O La Pa O O O O O O O O O La La La O O O", "tags": "001010101101101100101000000111100101010101101000101000101111001110101011212122221212212111121121211212122211222212112122112122122122112111121211111111111111111111111111", "positions_angstrom": [[5.346, 7.885, 5.71], [6.791, 5.822, 6.111], [6.972, 10.424, 10.673], [0.037, 2.566, 6.926], [7.327, 5.051, 16.247], [3.437, 4.273, 8.345], [8.448, 7.649, 11.551], [1.665, 0.792, 5.958], [4.11, 8.407, 12.964], [9.525, 10.422, 9.862], [1.586, 2.216, 6.72], [7.495, 5.664, 10.089], [1.591, 10.065, 10.332], [2.336, 8.826, 7.456], [7.995, 10.151, 9.456], [1.765, 3.721, 9.984], [7.77, 0.373, 6.559], [4.191, 5.452, 6.086], [3.971, 3.877, 11.945], [1.474, 7.513, 7.933], [1.69, 7.772, 16.386], [8.383, 5.905, 6.38], [7.542, 0.557, 8.154], [5.347, 9.317, 7.906], [9.937, 8.491, 6.17], [5.214, 8.133, 9.021], [2.143, 9.734, 6.095], [0.675, 4.195, 12.313], [2.744, 8.308, 12.012], [5.085, 9.544, 12.333], [0.239, 0.351, 10.849], [5.153, 6.782, 8.106], [8.458, 3.424, 8.245], [3.19, 1.631, 12.876], [2.932, 2.97, 9.16], [5.62, 1.691, 12.022], [5.375, 6.476, 6.508], [7.309, 0.042, 13.345], [8.534, 5.994, 8.005], [3.877, 8.678, 9.746], [9.028, 3.075, 6.747], [10.491, 1.459, 14.556], [9.73, 4.451, 10.134], [8.937, 9.77, 6.26], [9.136, 5.629, 18.092], [9.098, 7.178, 5.633], [3.725, 9.862, 5.654], [1.899, 6.135, 7.153], [7.941, 8.519, 9.088], [8.52, 4.809, 9.116], [6.268, 0.162, 12.145], [2.922, 4.879, 6.914], [5.168, 9.394, 6.278], [10.449, 7.977, 7.624], [0.148, 10.453, 13.966], [0.84, 8.941, 5.391], [6.016, 7.625, 10.351], [0.18, 1.965, 10.824], [0.037, 10.377, 12.36], [0.426, 3.574, 10.869], [6.382, 10.398, 5.845], [2.355, 1.893, 8.106], [2.429, 8.662, 10.439], [3.891, 2.085, 10.103], [5.713, 1.197, 16.557], [8.192, 1.866, 6.05], [4.102, 2.273, 11.711], [2.261, 3.598, 6.122], [1.652, 7.482, 9.566], [8.988, 4.465, 5.896], [8.911, 5.081, 16.552], [7.628, 7.379, 10.236], [3.734, 2.404, 24.184], [7.581, 5.628, 13.382], [2.445, 4.157, 24.554], [5.426, 7.703, 18.97], [1.068, 4.156, 23.084], [10.446, 9.406, 22.788], [7.726, 5.899, 22.593], [7.72, 9.401, 22.593], [9.032, 2.166, 19.058], [3.73, 9.404, 24.185], [4.334, 9.122, 19.992], [5.199, 5.905, 22.786], [4.884, 7.654, 24.605], [8.958, 4.257, 20.445], [2.472, 9.404, 22.601], [5.375, 0.383, 19.508], [9.079, 7.411, 20.271], [10.33, 4.08, 18.949], [6.23, 2.203, 19.085], [7.69, 7.653, 24.546], [6.869, 0.614, 20.988], [0.177, 0.659, 17.078], [1.067, 7.657, 23.086], [8.705, 9.166, 16.874], [2.439, 0.654, 24.556], [2.392, 9.568, 20.366], [6.573, 6.043, 18.849], [3.736, 5.904, 24.182], [9.544, 9.859, 19.495], [6.319, 4.156, 23.079], [3.905, 8.604, 14.558], [10.131, 7.657, 24.609], [4.886, 4.155, 24.606], [2.442, 7.657, 24.557], [1.041, 4.088, 20.93], [3.474, 3.981, 20.206], [8.979, 9.404, 24.177], [2.476, 5.908, 22.6], [10.448, 2.406, 22.788], [5.195, 9.406, 22.789], [1.946, 9.386, 18.438], [8.981, 2.405, 24.178], [8.985, 0.405, 17.917], [0.838, 2.297, 16.16], [4.882, 0.656, 24.608], [2.185, 2.422, 20.346], [7.689, 0.657, 24.542], [10.129, 0.655, 24.606], [7.656, 9.749, 15.189], [3.918, 6.463, 19.378], [7.692, 4.158, 24.555], [1.571, 7.723, 20.853], [6.312, 0.656, 23.076], [7.722, 2.413, 22.594], [8.058, 9.114, 20.567], [10.451, 5.907, 22.793], [10.133, 4.154, 24.608], [1.225, 0.656, 20.975], [1.065, 0.656, 23.084], [8.98, 5.903, 24.18], [3.612, 1.029, 20.125], [5.169, 2.72, 16.655], [6.315, 7.656, 23.076], [1.089, 5.705, 18.891], [2.375, 5.787, 20.402], [0.43, 6.974, 13.068], [9.457, 9.377, 14.388], [2.474, 2.402, 22.602], [7.78, 5.893, 20.43], [5.196, 2.406, 22.788], [7.654, 2.575, 20.468], [9.839, 3.685, 16.768], [5.238, 7.856, 16.987], [3.923, 2.614, 14.741], [2.699, 9.441, 16.252], [9.042, 7.062, 13.625], [5.12, 4.377, 14.232], [6.549, 7.614, 20.958], [4.608, 6.83, 12.999], [5.842, 5.172, 12.018], [5.623, 6.31, 15.493], [4.881, 0.226, 17.552], [5.277, 0.807, 15.034], [1.347, 2.777, 18.505], [9.685, 6.022, 15.489], [6.814, 9.394, 19.02], [2.076, 3.695, 15.068], [1.504, 9.835, 14.554], [4.309, 5.344, 16.554], [2.666, 1.31, 16.021], [5.038, 4.248, 18.573], [0.022, 7.774, 18.173], [2.061, 5.481, 13.412], [6.474, 4.193, 20.932], [7.325, 0.886, 16.596], [7.074, 7.91, 14.748]]}, "structure_after_r2SCAN": {"cell_angstrom": [10.5, 10.5, 30.0], "elements": "O O O O O O O O Si O Si O O O Si O Si O O Si O Si O O Si Si Si O O O Si O O O Si O Si O O O Si O O O O O O O O Si Si Si Si O Si O O O O Si O O Si O Si O Si O O O Si Si Hf O O Hf Hf O O O O Hf O O O O O Hf O Hf O O O O Hf O O Hf O Hf O Hf O O O O O O Hf O O O O Hf Hf Hf O Hf O O Hf O O O Hf O Hf O O O Hf Hf O O Hf O Hf O O O Hf O Hf O O Pa Pa Pa O O O La Pa O O O O O O O O O La La La O O O", "tags": "001010101101101100101000000111100101010101101000101000101111001110101011212122221212212111121121211212122211222212112122112122122122112111121211111111111111111111111111", "positions_angstrom": [[5.346, 7.885, 5.71], [6.791, 5.822, 6.111], [6.926, 10.456, 10.687], [0.037, 2.566, 6.926], [6.958, 5.46, 16.235], [3.437, 4.273, 8.345], [8.3, 7.559, 11.723], [1.665, 0.792, 5.958], [4.101, 8.511, 12.94], [9.485, 10.332, 9.88], [1.586, 2.216, 6.72], [7.534, 5.665, 10.119], [1.566, 10.01, 10.327], [2.336, 8.826, 7.456], [7.948, 10.148, 9.473], [1.84, 3.779, 10.078], [7.77, 0.373, 6.559], [4.191, 5.452, 6.086], [4.538, 4.238, 11.306], [1.474, 7.513, 7.933], [1.427, 8.254, 16.307], [8.383, 5.905, 6.38], [7.542, 0.557, 8.154], [5.347, 9.317, 7.906], [9.937, 8.491, 6.17], [5.214, 8.133, 9.021], [2.143, 9.734, 6.095], [0.483, 4.003, 12.248], [2.766, 8.223, 11.976], [4.892, 9.779, 12.301], [0.226, 0.347, 10.766], [5.153, 6.782, 8.106], [8.458, 3.424, 8.245], [3.231, 2.584, 12.795], [2.932, 2.97, 9.16], [5.658, 1.854, 11.99], [5.375, 6.476, 6.508], [7.135, 0.165, 13.382], [8.534, 5.994, 8.005], [3.862, 8.681, 9.715], [9.028, 3.075, 6.747], [10.258, 1.725, 14.467], [9.816, 4.485, 10.007], [8.937, 9.77, 6.26], [8.594, 5.797, 18.336], [9.098, 7.178, 5.633], [3.725, 9.862, 5.654], [1.899, 6.135, 7.153], [7.928, 8.503, 9.148], [8.52, 4.809, 9.116], [6.168, 0.29, 12.122], [2.922, 4.879, 6.914], [5.168, 9.394, 6.278], [10.449, 7.977, 7.624], [0.104, 10.736, 13.938], [0.84, 8.941, 5.391], [5.997, 7.641, 10.365], [0.184, 1.929, 10.475], [0.038, 10.605, 12.329], [0.389, 3.502, 10.756], [6.382, 10.398, 5.845], [2.355, 1.893, 8.106], [2.434, 8.636, 10.42], [3.831, 2.054, 10.128], [5.395, 1.348, 16.429], [8.192, 1.866, 6.05], [4.301, 2.656, 11.594], [2.261, 3.598, 6.122], [1.651, 7.444, 9.566], [8.988, 4.465, 5.896], [8.508, 5.464, 16.708], [7.605, 7.384, 10.309], [3.37, 2.687, 24.128], [8.081, 5.55, 13.619], [2.081, 4.44, 24.498], [5.03, 7.997, 19.0], [0.705, 4.438, 23.028], [10.083, 9.689, 22.732], [7.362, 6.182, 22.537], [7.357, 9.684, 22.537], [8.661, 2.504, 19.012], [3.367, 9.687, 24.129], [4.007, 9.429, 20.032], [4.836, 6.188, 22.73], [4.521, 7.937, 24.549], [8.616, 4.5, 20.574], [2.109, 9.687, 22.545], [5.043, 0.68, 19.468], [8.744, 7.72, 20.252], [9.952, 4.321, 19.025], [5.912, 2.465, 19.038], [7.327, 7.936, 24.49], [6.503, 0.891, 20.944], [-0.351, 1.105, 16.996], [0.704, 7.94, 23.03], [8.543, 9.399, 16.923], [2.076, 0.937, 24.5], [2.053, 9.874, 20.312], [6.153, 6.363, 18.781], [3.373, 6.187, 24.126], [9.191, 10.216, 19.494], [5.956, 4.438, 23.023], [3.778, 8.615, 14.533], [9.767, 7.94, 24.553], [4.523, 4.437, 24.55], [2.079, 7.94, 24.501], [0.676, 4.368, 20.886], [3.098, 4.283, 20.144], [8.615, 9.687, 24.121], [2.112, 6.191, 22.544], [10.085, 2.689, 22.732], [4.831, 9.689, 22.733], [1.703, 9.744, 18.36], [8.617, 2.688, 24.122], [8.566, 0.72, 17.93], [0.442, 2.679, 16.111], [4.519, 0.938, 24.552], [1.84, 2.698, 20.303], [7.326, 0.94, 24.486], [9.766, 0.938, 24.55], [7.66, 9.849, 15.163], [3.532, 6.758, 19.341], [7.328, 4.44, 24.499], [1.22, 8.025, 20.759], [5.948, 0.939, 23.02], [7.359, 2.696, 22.538], [7.715, 9.398, 20.521], [10.088, 6.19, 22.737], [9.77, 4.436, 24.552], [0.878, 0.941, 20.922], [0.702, 0.938, 23.028], [8.617, 6.186, 24.124], [3.27, 1.331, 20.039], [5.093, 2.934, 16.602], [5.951, 7.939, 23.02], [0.699, 5.969, 18.831], [1.984, 6.076, 20.337], [0.568, 6.774, 13.225], [9.494, 9.556, 14.366], [2.111, 2.685, 22.546], [7.473, 6.17, 20.313], [4.833, 2.689, 22.732], [7.303, 2.87, 20.455], [9.471, 4.106, 16.746], [4.652, 8.204, 16.998], [3.578, 3.058, 14.971], [2.642, 9.744, 16.25], [9.222, 7.147, 13.802], [4.704, 4.715, 14.1], [6.199, 7.882, 20.886], [4.907, 7.095, 12.994], [6.215, 5.333, 12.293], [5.241, 6.716, 15.503], [4.549, 0.471, 17.502], [4.665, 1.026, 15.018], [0.961, 3.053, 18.494], [9.36, 6.633, 15.955], [6.48, 9.689, 18.948], [1.728, 4.04, 14.939], [1.548, 10.301, 14.503], [4.023, 5.523, 16.473], [2.29, 1.805, 16.197], [4.726, 4.509, 18.582], [-0.251, 8.076, 18.104], [2.2, 5.255, 12.729], [6.106, 4.489, 20.835], [6.974, 0.938, 16.415], [6.977, 8.038, 14.828]]}, "run_times": ["melt and quench of 2 cells with the learned potential PET-MAD, 64 runs (168 atoms): 1,933 to 6,230 s each on 4 vCPUs (AMD EPYC, Intel Xeon).", "r²SCAN relaxation, 128 runs (168 atoms): 371 to 2,107 s each on 16 vCPUs (AMD EPYC, Intel Xeon).", "HSE06 single point, 4 runs (168 atoms): 621 to 896 s each on 16 vCPUs (AMD EPYC, Intel Xeon)."]}